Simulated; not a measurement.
{"formula": "Ba3CoSn2O9", "space_group": "P-3m1", "property": "band gap", "method": {"name": "HSE06, without phonons or spin–orbit coupling, but for the values that name the coupling", "program": "dft", "known_error": "In our tests on 44 magnetic insulators of 3d metals, HSE06 missed the measured gap, mostly an edge of absorption, by 0.7 eV on average, and was usually too wide."}, "notes": ["Whether the gap is direct is judged in the zone of the magnetic cell, which is twice as large as the crystal's primitive cell and folds its bands.", "That is with the moments along c, and is only an estimate, since a magnet's band edges may be other states in the two methods.", "The remaining notes are on the crystal's structure and ground state.", "r²SCAN+U can choose the wrong magnetic order, or give one to a crystal that really has none."], "caution": "The crystal's structure or ground state is in some doubt; see the notes after the results.", "values": {"band_gap_eV": 1.58, "gap_type": "indirect", "least_direct_gap_eV": 1.62, "band_gap_with_spin_orbit_eV": 1.58, "sizes_of_the_largest_moments_within_atomic_spheres_μB": {"Co": 3.33, "O": 0.21}}, "structure": {"cell": {"a": 5.767, "c": 7.069}, "sites": [["Ba", "1a", 0, 0, 0], ["Ba", "2d", "1/3", "2/3", 0.3385], ["Co", "1b", 0, 0, 0.5], ["Sn", "2d", "1/3", "2/3", 0.8301], ["O", "3e", 0.5, 0, 0], ["O", "6i", 0.1628, 0.8372, 0.6615]], "relaxed_in": "r²SCAN+U (U = 2.3 eV on Co)", "starting_structure": "a calculated one from the Alexandria database"}, "ground_state": {"method": "r²SCAN+U", "program": "dft", "energy_above_hull_meV_per_atom": 93, "band_gap_eV": 0.64, "band_gap_with_spin_orbit_eV": 0.63, "magnetic_order": "antiferromagnetic", "kind_of_order_is_decided_in_this_method": false}, "notes_on_the_results": {"notes": ["Spin–orbit coupling doesn't change the gap in r²SCAN+U on this structure, and so is taken not to change HSE06's.", "The remaining notes are on the crystal's structure and ground state.", "A non-collinear magnetic order, of which none was calculated, is likely to be lower."]}, "run_times": {"this_property": ["HSE06 single point with band energies (30 atoms, 18 k-points, bands at 10 k-points, spin-polarised): 89 s on 16 vCPUs (AMD EPYC)."]}}